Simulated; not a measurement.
{"material": "A monolayer of AlInS₃ (S–Al–S–In–S from the bottom), of α-In₂Se₃'s type", "series": ["Monolayers of α-In₂Se₃'s type, with X–Al–X–In–X from the bottom: the element X changes", "Monolayers of α-In₂Se₃'s type, with S–X–S–In–S from the bottom: the element X changes", "Monolayers of α-In₂Se₃'s type, with S–Al–S–X–S from the bottom: the element X changes", "Monolayers of α-In₂Se₃'s type, with S–Al–X–In–S from the bottom: the element X changes"], "method": "Plane-wave PAW DFT in VASP, with static nuclei and a dipole correction, for a free-standing layer. It's relaxed in r²SCAN+rVV10 at 500 eV and 9×9 k-points, and everything is relaxed again in each of r²SCAN, PBEsol and LDA. The polar form's lattice is relaxed. HSE06 gives single points on the r²SCAN+rVV10 structures, at 350 eV and 9×9 k-points. Levels are generalised Kohn–Sham ones, on the mesh and the lines of symmetry, or for HSE06 on its mesh and at the main method's edges and valleys. Spin–orbit coupling is left out unless it's named, and starts with spin were tried in r²SCAN+rVV10. The layer's type of structure is assumed, and it may never have been made in that form. The polar form is tested by shaking it and relaxing it again without symmetry, in one cell. A reversal is the same in every cell, on the polar form's lattice. Its path is a climbing-image elastic band without symmetry, by way of the lowest of several forms that lie midway between the polarities. Any other of those that lies under that band's top gets a band too, and the lowest top, to within 1%, is the barrier. It's tested for a lower way beside it, by its curvatures or, if it's a midway form, by a shake. HSE06's barrier is only the highest of its energies at the summits and wells of r²SCAN+rVV10's path, and not its own saddle's. Real layers switch by nuclei and moving walls, so the barrier gives no coercive field or Curie temperature. The FFT grids are set by hand, so that compared runs share them, and VASP warns wherever one is under its accurate size.", "definitions": "The cell is hexagonal, with 5 atoms. In the polar form the planes are stacked as AbBcA from the bottom, so that the lower metal is fourfold and the upper one sixfold, and reversal swaps those. The polar shift is the middle anion's height over the metals' mean. A metal counts as sixfold if its second distance to that anion is under 1.38 times its first, unless both metals' are over 1.3 times and they have slid over 0.3 of the lattice constant from the stacking AbCaB. The potential's step is the electrostatic potential in the vacuum above less that below, and so is positive where the dipole points up. An electron's vacuum level is that much higher below than above. The polarisation is the dipole per area, which is ε₀ times the step. The barrier is the top of the path over the polar form, with that form's lattice held.", "known_errors": ["Against measurements, r²SCAN+rVV10's mean absolute error, as a share of their mean, is 0.4% for lattice constants (16 values; 8% in changes between like cases, with 15 of 16 the right way; mark met); 21% for polar displacements in the types of NbOI₂ and CuInP₂S₆ (8 values, mostly too low; 33% in changes between like cases, with 5 of 5 the right way; mark missed); 5% for the metals' pairing in NbOI₂'s type (3 values, mostly too high; 16% in changes between like cases, with 3 of 3 the right way; mark met); and it's right on whether one cell is polar, antipolar or centred for 17 of 17 compounds (mark met). The marks are our own, and were set beforehand. Nearly all those measurements are of bulk crystals, and some at room temperature. They don't include the lattices of SnS, SnSe, GeS or GeSe, on which the methods differ far more.", "Polarisations and barriers weren't checked against measurements. In an early sample of these monolayers, r²SCAN+rVV10's barriers differ from the RPA's by 4.6% (4 cases, mostly above, and 8% at worst). A barrier depends steeply on the lattice. Repeats with other shakes and four times the search found no lower form, and moved the relaxed barriers by up to 0.2 meV a cell in SnS, GeSe and In₂Se₃, and 2.5 meV (0.9%) in CuInP₂S₆.", "In an early sample, Quantum ESPRESSO differs from VASP by 0.1% (2 cases, mostly below, and 0.8% at worst) in the polarisation, and 3.0% (2 cases, and 47% at worst) in the barrier. Each such percentage is the sum of the differences' sizes over the sum of the values'. A later case can differ by more than the sample's worst.", "Band edges and gaps weren't checked against measurements. These methods' gaps, HSE06's included, are usually under a free layer's quasiparticle gap."], "verdict": {"r²SCAN+rVV10": "The polar form is a local minimum.", "r²SCAN": "The polar form is a local minimum.", "PBEsol": "The polar form is a local minimum.", "LDA": "The polar form is a local minimum.", "methods_agree_on_whether_it_has_a_stable_polar_form": "yes", "lower_forms": "Another form, listed below or met on the path of reversal, lies under it by at least 5 meV a cell in r²SCAN+rVV10, 5 meV a cell in r²SCAN, 6 meV a cell in PBEsol and 6 meV a cell in LDA."}, "form_relaxed_from_a_polar_start": {"r²SCAN+rVV10": {"lattice_A": [3.739], "thickness_A": 6.03, "polar_shift_A": 0.237}, "r²SCAN": {"lattice_A": [3.754], "thickness_A": 6.02, "polar_shift_A": 0.237}, "PBEsol": {"lattice_A": [3.731], "thickness_A": 6.05, "polar_shift_A": 0.253}, "LDA": {"lattice_A": [3.702], "thickness_A": 6.02, "polar_shift_A": 0.254}, "r²SCAN+rVV10_bonds_A": ["Al: 1 S at 2.16, 3 S at 2.35", "In: 3 S at 2.50, 3 S at 2.74"], "polarisation_pC_per_m": {"r²SCAN+rVV10": -17.62, "r²SCAN": -17.36, "PBEsol": -15.86, "LDA": -16.21, "HSE06": -17.81}, "potential's_step_V": {"r²SCAN+rVV10": -1.991, "r²SCAN": -1.96, "PBEsol": -1.791, "LDA": -1.831, "HSE06": -2.012}, "gap_eV": {"r²SCAN+rVV10": 2.025, "r²SCAN": 2.09, "PBEsol": 1.589, "PBEsol with spin–orbit coupling": 1.559, "LDA": 1.483, "HSE06": 2.514}, "valence_and_conduction_edges_against_the_vacuum_above_eV": {"r²SCAN+rVV10": [-7.203, -5.178], "r²SCAN": [-7.22, -5.13], "PBEsol": [-6.829, -5.24], "PBEsol with spin–orbit coupling": [-6.797, -5.238], "LDA": [-6.962, -5.479], "HSE06": [-7.538, -5.024]}, "their_places": {"r²SCAN+rVV10": ["Γ", "M"], "PBEsol with spin–orbit coupling": ["Γ", "M"], "HSE06": ["Γ", "M"]}}, "reversed_form_on_the_same_lattice": {"energy_meV_per_cell": {"r²SCAN+rVV10": 309.0, "r²SCAN": 316.7, "PBEsol": 114.2, "LDA": 109.2, "HSE06": 226.2}, "potential's_step_V": {"r²SCAN+rVV10": 1.782, "r²SCAN": 1.777, "PBEsol": 1.691, "LDA": 1.714, "HSE06": 1.853}, "r²SCAN+rVV10_bonds_A": ["Al: 3 S at 2.40, 3 S at 2.61", "In: 1 S at 2.39, 3 S at 2.48"], "gap_eV": {"r²SCAN+rVV10": 2.095, "r²SCAN": 2.062, "PBEsol": 1.644, "PBEsol with spin–orbit coupling": 1.637, "LDA": 1.643, "HSE06": 2.626}, "valence_and_conduction_edges_against_the_vacuum_above_eV": {"r²SCAN+rVV10": [-5.806, -3.711], "r²SCAN": [-5.776, -3.714], "PBEsol": [-5.566, -3.922], "PBEsol with spin–orbit coupling": [-5.558, -3.92], "LDA": [-5.723, -4.08], "HSE06": [-6.157, -3.531]}, "their_places": {"r²SCAN+rVV10": ["K", "Γ"], "PBEsol with spin–orbit coupling": ["K", "Γ"], "HSE06": ["K", "Γ"]}}, "other_forms'_energies_on_that_lattice_meV_per_cell": {"with sixfold metals and the middle anion centred (AbCaB)": {"r²SCAN+rVV10": 355.92, "r²SCAN": 410.83, "PBEsol": 168.83, "LDA": 148.32, "HSE06": 370.15}, "polar, but stacked as AbBaC": {"r²SCAN+rVV10": -5.44, "r²SCAN": -5.21, "PBEsol": -5.72, "LDA": -6.25}, "with sixfold metals and the middle anion off-centre": {"PBEsol": 79.97, "LDA": 65.92}}, "other_forms'_energies_on_their_own_lattices_meV_per_cell": {"with sixfold metals and the middle anion centred (AbCaB)": {"r²SCAN+rVV10": 258.31, "r²SCAN": 310.2, "PBEsol": 73.81, "LDA": 56.41}, "with sixfold metals and the middle anion off-centre": {"r²SCAN+rVV10": 175.42, "r²SCAN": 214.58, "PBEsol": 21.64, "LDA": 5.95}, "polar, but stacked as AbBaC": {"r²SCAN+rVV10": -5.45, "r²SCAN": -5.21, "PBEsol": -5.74, "LDA": -6.27}, "with the polarity reversed": {"r²SCAN+rVV10": 278.21, "r²SCAN": 286.88, "PBEsol": 84.81, "LDA": 78.88}}, "reversal_with_the_lattice_held": {"barrier_meV_per_cell": {"r²SCAN+rVV10": 342.07, "r²SCAN": 361.48, "PBEsol": 161.12, "LDA": 155.86, "HSE06": 277.71}, "barrier_back_from_the_reversed_form_meV_per_cell": {"r²SCAN+rVV10": 33.03, "r²SCAN": 44.76, "PBEsol": 46.9, "LDA": 46.67}, "methods_agree_that_the_top_is_above_the_polar_form": "yes", "route": {"r²SCAN+rVV10": "Relaxed along its whole length. On part of it both metals are sixfold.", "r²SCAN": "Relaxed along its whole length. On part of it both metals are sixfold.", "PBEsol": "Relaxed along its whole length. On part of it both metals are sixfold.", "LDA": "Relaxed along its whole length. On part of it both metals are sixfold."}, "r²SCAN+rVV10_path": {"distance_over_all_atoms_A": [0.0, 0.34, 0.68, 1.13, 1.48, 1.85, 2.25, 2.57, 2.95, 3.33, 3.59, 3.91, 4.18, 4.45], "energy_meV_per_cell": [0.0, 12.4, 43.6, 98.4, 144.8, 190.7, 250.1, 307.4, 336.1, 342.1, 338.1, 324.2, 313.7, 309.0], "polar_shift_A": [0.24, 0.23, 0.2, 0.15, 0.09, 0.01, -0.08, -0.17, -0.28, -0.36, -0.4, -0.44, -0.46, -0.46], "potential's_step_V": [-1.99, -1.96, -1.84, -1.57, -1.3, -0.9, -0.33, 0.25, 0.97, 1.38, 1.57, 1.69, 1.77, 1.78], "bonds_at_the_top_A": ["Al: 1 S at 2.34, 1 S at 2.41, 1 S at 2.42, 2 S at 2.56, 1 S at 2.82", "In: 1 S at 2.41, 1 S at 2.46, 2 S at 2.50"], "largest_force_left_at_the_top_eV_per_A": 0.019}}, "other_forms_in_larger_cells": {"search": "The learned potential PET-MAD relaxed 96 shaken starts in cells of 1×1, 2×1, 1×2, 3×1 and 2×2, on the polar form's lattice. r²SCAN+rVV10 then roughly relaxed its lowest other forms, which can lead back to one that is listed above.", "r²SCAN+rVV10": [{"cell": "1×1", "energy_over_the_polar_form_meV_per_cell": -5.0, "space_group_within_0.1_A": "P3m1", "size_of_its_step_V": 1.97, "thickness_A": 6.03}]}, "r²SCAN+rVV10_structure_relaxed_from_a_polar_start": {"cell_A": [[3.2382, -1.8696, 0.0], [3.2382, 1.8696, 0.0], [0.0, 0.0, 21.0]], "fractional_positions": {"S": "0.0000 0.0000 0.3563; 0.3333 0.3333 0.5032; 0.0000 0.0000 0.6436", "Al": "0.3333 0.3333 0.4003", "In": "0.6667 0.6667 0.5836"}}, "run_times": ["r²SCAN+rVV10 relaxation in VASP, 10 runs (5 atoms): 68 to 621 s each on 8 vCPUs (AMD EPYC, Intel Xeon).", "r²SCAN+rVV10 single point and bands in VASP, 2 runs (5 atoms): 90 to 418 s each on 16 vCPUs (AMD EPYC).", "r²SCAN+rVV10 relaxation in VASP, 11 runs (5 atoms): 162 to 1,811 s each on 16 vCPUs (AMD EPYC, Intel Xeon).", "r²SCAN+rVV10 elastic band in VASP, 2 runs (5 atoms): 794 to 1,811 s each on 32 vCPUs (Intel Xeon).", "r²SCAN relaxation in VASP, 8 runs (5 atoms): 73 to 343 s each on 8 vCPUs (AMD EPYC, Intel Xeon).", "r²SCAN single point and bands in VASP, 2 runs (5 atoms): 82 to 85 s each on 16 vCPUs (AMD EPYC, Intel Xeon).", "r²SCAN relaxation in VASP, 10 runs (5 atoms): 427 to 1,776 s each on 16 vCPUs (AMD EPYC, Intel Xeon).", "r²SCAN elastic band in VASP (5 atoms): 1,932 s on 32 vCPUs (AMD EPYC).", "PBEsol relaxation in VASP, 19 runs (5 atoms): 35 to 1,821 s each on 8 vCPUs (AMD EPYC, Intel Xeon).", "PBEsol single point and bands in VASP, 2 runs (5 atoms): 49 to 104 s each on 8 vCPUs (AMD EPYC).", "PBEsol single point and bands with spin–orbit coupling in VASP, 2 runs (5 atoms): 182 to 230 s each on 16 vCPUs (AMD EPYC).", "PBEsol elastic band in VASP (5 atoms): 1,438 s on 32 vCPUs (AMD EPYC).", "LDA relaxation in VASP, 19 runs (5 atoms): 38 to 1,782 s each on 8 vCPUs (AMD EPYC, Intel Xeon).", "LDA single point and bands in VASP, 2 runs (5 atoms): 39 to 72 s each on 8 vCPUs (AMD EPYC, Intel Xeon).", "LDA elastic band in VASP (5 atoms): 1,327 s on 32 vCPUs (AMD EPYC).", "HSE06 single point in VASP, 4 runs (5 atoms): 281 to 1,608 s each on 32 vCPUs (AMD EPYC, Intel Xeon).", "r²SCAN+rVV10 single points with spin in VASP (5 atoms): 498 s on 16 vCPUs (AMD EPYC).", "r²SCAN+rVV10 single points with spin in VASP (5 atoms): 360 s on 8 vCPUs (AMD EPYC).", "a search for other forms with the learned potential PET-MAD (20 atoms): 89 s on 16 vCPUs (Intel Xeon).", "r²SCAN+rVV10 single points in VASP (5 atoms): 30 s on 8 vCPUs (Intel Xeon)."]}